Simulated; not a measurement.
{"formula": "Tl2SeCl6", "space_group": "Fm-3m", "property": "spin–orbit splittings at the band edges", "method": {"name": "r²SCAN with spin–orbit coupling", "program": "dft", "known_error": "In our tests on 11 semiconductors with no atom heavier than tellurium, r²SCAN's split-off energies were typically 5% under the measured ones (in Carrier and Wei, arXiv:cond-mat/0403409), while its gaps are usually too narrow, and its spin splittings have had only one test against measurement (Sakano et al., arXiv:1205.3005)."}, "notes": ["The bands, and so the gap, were made self-consistent with spin–orbit coupling, with no atom moved.", "The crystal has an inversion, which with time reversal keeps every level twofold, so no band's spins are split.", "Coordinates of k are in the reciprocal axes of the conventional cell.", "The remaining notes are on the crystal's structure and ground state.", "Without spin–orbit coupling, the gap in r²SCAN+rVV10 of a halide of Tl or Pb is typically about 10% too narrow."], "values": {"r²SCAN_gap_without_the_coupling_eV": 2.49, "r²SCAN_gap_with_the_coupling_eV": 2.47, "valence_top_at": "near k = (0.81, 0.02, 0.02)", "conduction_bottom_at": "L", "valence_spin_splitting_meV": 0, "valence_spin_splitting_coefficient_α_eV_Å": 0, "conduction_spin_splitting_meV": 0, "conduction_spin_splitting_coefficient_α_eV_Å": 0}, "structure": {"cell": {"a": 9.779}, "sites": [["Tl", "8c", 0.25, 0.25, 0.25], ["Se", "4a", 0, 0, 0], ["Cl", "24e", 0.2462, 0, 0]], "relaxed_in": "r²SCAN+rVV10", "starting_structure": "a calculated one, made by putting other elements into a structure from the Materials Project or the Crystallography Open Database and relaxing it with the learned potential PET-OMat"}, "ground_state": {"method": "r²SCAN+rVV10", "program": "dft", "energy_above_hull_meV_per_atom": 0, "magnetic_order": "none"}, "notes_on_the_results": {"notes": ["Without the coupling, neither edge is a threefold level that lies clear of the other bands, so no split-off energy is given.", "The remaining notes are on the crystal's structure and ground state.", "The crystal's relaxation began in space group I4/m with 9 atoms in the primitive cell, and ended within 0.03 Å of the higher symmetry of space group Fm-3m."]}, "run_times": {"this_property": ["r²SCAN single point, 2 runs (9 atoms): 6 s (4×4×4 k-mesh) and 16 s (192 k-points) on 4 vCPUs (Intel Xeon).", "r²SCAN single point with band energies, 3 runs (9 atoms, 4×4×4 k-mesh): from 13 s (bands at 30 k-points) to 15 s (bands at 37 k-points) on 4 vCPUs (Intel Xeon), summing to 43 s.", "r²SCAN+SOC single point with band energies (9 atoms, 4×4×4 k-mesh, with a search for the band edges over many further k-points): 13 s on 16 vCPUs (Intel Xeon).", "Together these used 7.8 vCPU-minutes."]}}